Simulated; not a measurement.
{"formula": "La3Cu7Si4", "space_group": "C2/m", "property": "optical response and colour of a metal", "method": {"name": "r²SCAN", "program": "dft", "known_error": "In our tests on 21 metals, its reflectance near 633 nm missed the measured one by 4 percentage points in the median, but by 19 to 28 in copper, TiN and AuAl₂, and in an earlier test by 38 in VN."}, "notes": ["The spectrum is that of independent particles, without local fields or spin–orbit coupling. The free electrons' damping isn't calculated, but taken as 0.1 eV. The transitions between bands are smeared by 0.1 eV, and their lifetimes, which would smooth peaks and dips, are left out.", "A reflectance is a flat surface's at normal incidence, and the colour is that of its mirror reflection in daylight. They and ε are means over polarisations. The film is free-standing and has that mean ε, and the sunlight is AM1.5G. The sphere is far smaller than the wavelength, and a value for a range is a mean over photon energy.", "r²SCAN puts the filled d bands of Cu too high, so any transitions from them begin too low, in a true metal by some tenths of an eV. r²SCAN misplaces the f levels of La, so the transitions from or to them are unreliable.", "The lowest plasmon is taken as the first energy at which ε₁ rises through zero with an ε₂ under 2, or under 5 if that zero is sharp. The strongest peak of energy loss can lie far higher. Over 8 eV ε₁ often grazes zero, so the plasmon can be many eV wide, and another zero could have counted. Its energy hasn't been tested against measurement."], "values": {"unscreened_plasma_energy_of_free_electrons_eV": 2.68, "least_unscreened_plasma_energy_over_polarisations_eV": 1.97, "polarisation_of_plasmon_and_onset": "in the direction in which the crystal conducts best", "lowest_plasmon_eV": 14.37, "interband_onset_eV": null, "reflectance_percent": {"450 nm": 50, "550 nm": 51, "633 nm": 50, "650 nm": 51}, "permittivity_at_633_nm": {"ε1": 2.2, "ε2": 19}, "interband_ε2": {"0.5 eV": 56, "0.75 eV": 36, "1 eV": 26, "1.25 eV": 28, "1.5 eV": 26, "2 eV": 18, "3 eV": 15, "5 eV": 8.6}, "colour_CIELAB": {"L*": 76, "a*": 0, "b*": 0, "C*": 0}, "sunlight_absorbed_by_an_opaque_piece_percent": 45, "daylight_through_a_10_nm_film_percent": 25, "width_of_hyperbolic_range_eV": 0.0, "absorption_of_a_small_sphere_in_water_um2_per_um3": {"400 to 700 nm": 15, "700 to 1350 nm": 5.2}, "mean_interband_ε2_from_800_to_2500_nm": 33}, "structure": {"cell": {"a": 15.341, "b": 4.199, "c": 9.279, "beta": 125.64}, "sites": [["La", "2a", 0, 0, 0], ["La", "4i", 0.3061, 0, 0.3088], ["Cu", "2c", 0, 0, 0.5], ["Cu", "4i", 0.146, 0, 0.8827], ["Cu", "4i", 0.3327, 0, 0.684], ["Cu", "4i", 0.495, 0, 0.2796], ["Si", "4i", 0.1147, 0, 0.4], ["Si", "4i", 0.3375, 0, 0.9717]], "relaxed_in": "r²SCAN", "starting_structure": "a calculated one from the Alexandria database"}, "ground_state": {"method": "r²SCAN", "program": "dft", "energy_above_hull_meV_per_atom": 126, "magnetic_order": "none"}, "notes_on_the_results": {"notes": ["The free electrons' plasma energy is 2.68 eV (3.5 along b, 2.4 at 10° from a and 2.0 nearly perpendicular to the ab plane). The plasmon is given for light polarised in the direction in which the crystal conducts best. That polarisation's ε₁ first rises through zero at 0.99 eV, but with an ε₂ of 25 that is too damped to count as a plasmon. The lowest zero that is sharp, or has little loss, is the plasmon at 14.37 eV.", "For light polarised in the direction in which the crystal conducts best, the ε₂ of the transitions between bands is already over 1 at 0.3 eV, the lowest energy that is looked at, so no onset is given. A clear window, in which it stays under 1 just above the plasmon, is looked for only where the plasmon lies under 5 eV.", "At 633 nm, depending on the polarisation, the reflectance runs from 47 to 54%, a contrast of 8 points by the unrounded values.", "The absorption of a small sphere of it in water has no strong, clear peak between 0.5 and 5 eV, but rises to 56 μm² per μm³ by 5 eV. The sphere's plasmon needs ε₁ near −3.5 and a small ε₂.", "From 0.3 eV, the lowest energy that is looked at, to 1.17 eV, ε₁ is negative for one polarisation and positive for another, and that is the widest of several such stretches. But to count as hyperbolic it has to be larger in size than ε₂ in both, and no such range is 0.05 eV wide. Within that stretch it comes nearest at 0.74 eV, where ε is −18 + 34i along b and 14 + 25i at 49° from c."]}, "run_times": {"this_property": ["r²SCAN single point with independent-particle optics (14 atoms, 288 k-points, 200 bands, k·p interpolation between the k-points): 3.0 min on 16 vCPUs (Intel Xeon)."]}}